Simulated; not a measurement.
{"formula": "RbPm2F7", "space_group": "Cmmm", "property": "refractive index and optical absorption", "method": {"name": "r²SCAN by independent particles, moved to HSE06's gap, without excitons, local fields, phonons or spin–orbit coupling", "program": "our DFT code", "known_error": "We have no test with 4f electrons held in the core, and in our tests on 54 other crystals with direct gaps over 1.2 eV, it missed the refractive index measured below the gap by 3% on average."}, "notes": ["The 4f electrons of Pm are held in the core, so every transition from or to them is missing, and the real crystal can absorb light below these onsets.", "The onsets rest on HSE06's gap, which is too narrow in such halides, and leave out excitons, which lower a real edge and so take back part of that error. In our tests on five, that gap lay from 1.5 eV under the measured edge of absorption to 0.3 above it.", "The remaining notes are on the crystal's structure and ground state.", "Pm is calculated as trivalent, with its 4f electrons held in the core, so their moment and levels are left out. Its PAW file is pslibrary's, regenerated with an added f projector that was set by agreement with VASP.", "The gap in r²SCAN is usually too narrow, but the 4f levels that are left out, above all Pr's and Tb's, can really lie inside a wide gap, and make the real one narrower still."], "values": {"refractive_index_at_long_wavelengths": 1.45, "electronic_permittivity": 2.09, "refractive_index_at_589_nm": 1.45, "refractive_index_at_589_nm_by_polarisation": {"along a": 1.46, "along b": 1.46, "along c": 1.45}, "birefringence_at_long_wavelengths": 0.01, "birefringence_at_589_nm": 0.01, "abbe_number": 90, "onset_of_direct_absorption_at_1_per_μm_eV": 8.47, "onset_above_band_gap_eV": 0.11, "onset_of_direct_absorption_at_10_per_μm_eV": 10.17, "direct_absorption_at_589_nm_per_μm": 0, "efficiency_of_an_ideal_solar_cell_0.5_μm_thick_by_direct_absorption_percent": 0.0}, "structure": {"cell": {"a": 7.27, "b": 11.614, "c": 4.501}, "sites": [["Rb", "2a", 0, 0, 0], ["Pm", "4j", 0, 0.305, 0.5], ["F", "2c", 0.5, 0, 0.5], ["F", "4i", 0, 0.2806, 0], ["F", "8q", 0.1903, 0.1432, 0.5]], "relaxed_in": "r²SCAN", "starting_structure": "a calculated one from the Open Quantum Materials Database"}, "ground_state": {"method": "r²SCAN", "program": "our DFT code", "energy_above_hull_meV_per_atom": 74, "magnetic_order_without_4f_moments": "none"}, "notes_on_the_results": {"notes": ["Every transition is moved up by 1.29 eV, which makes the least direct gap 8.36 eV, as in HSE06. That is also its band gap.", "The transition across r²SCAN's least direct gap, at Γ, is weak: its Kane energy 2|p|²/m is 0.65 eV, as a mean over polarisations (2.0 along a, 0.00 along b and 0.00 along c). The first transition at that point whose mean Kane energy is 1 eV or more lies 1.03 eV higher.", "Some polarisation reaches 1 per μm at 8.41 eV, and at 9.14 eV all of them do, a spread of 0.73 eV. By axis, it is first reached at 8.41 eV along a, 8.43 eV along b and 9.14 eV along c.", "Up to 15 eV, the mean ε₂, smoothed by 0.1 eV, has a peak of 3.0 at 12.4 eV."]}, "run_times": {"this_property": ["Our DFT code, HSE06 single point with band energies (10 atoms, 36 k-points, bands at 5 k-points): 2.0 min on 16 vCPUs (Intel Xeon).", "Our DFT code, r²SCAN single point with independent-particle optics, 2 runs (10 atoms, 90 k-points): 16 s (1 k-point for the optics, 38 empty bands) and 94 s (54 empty bands, k·p interpolation between the k-points) on 4 vCPUs (Intel Xeon).", "Together these used 40 vCPU-minutes."]}}